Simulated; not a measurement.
{"formula": "HgNpCl5", "space_group": "P-1", "property": "electric field gradients and quadrupole couplings", "method": {"name": "r²SCAN+rVV10", "program": "dft", "known_error": "These runs use the DFT code's usual PAW data, as the ground state did."}, "notes": ["The gradients are for atoms at rest. Vzz is the tensor's principal value of largest size. A coupling is the size of eQVzz/h, for the isotope's tabulated quadrupole moment Q (Stone, IAEA, INDC(NDS)-0833, 2021). A site's number counts its element's sites in the structure's order.", "Spin–orbit coupling is left out, which can move the gradients at and beside Hg and Np. In our tests it moved some heavy elements' by next to nothing, and Bi's in Bi₂Se₃ by over half.", "We haven't compared a gradient at Hg with measurement, so the known error doesn't cover it.", "The gradients are those of the magnetic state, whose order, uneven filling of the orbitals or slight distortion can give a site a gradient or an asymmetry that the structure's symmetry forbids. Where it makes a site's atoms differ, the largest is given. An NQR line leaves out the hyperfine field of that order, which would split it.", "The remaining notes are on the crystal's structure and ground state.", "A partly filled 5f shell has several states in r²SCAN, and a calculation can end in one that is up to 0.1 eV per atom above the lowest, with another gap and another ranking of the magnetic orders.", "The ground state's moments on neptunium are the spins alone, without the orbital moments that spin–orbit coupling brings. The real moments on neptunium, and their order, may be quite different, or they may vanish.", "r²SCAN puts the filled 5f levels of neptunium too high and the empty ones too low, so the real gap may be much wider than r²SCAN's, as it was by 1.5 to 2 eV in our tests of three dioxides.", "r²SCAN+rVV10 can choose the wrong magnetic order, or give one to a crystal that really has none."], "caution": "Some of these results are doubtful; see the notes after them.", "values": {"sites": {"Hg": {"Vzz_1e21_V_per_m2": -39.3, "asymmetry": 0.25, "Vzz_axis": "towards a neighbouring Hg", "isotope": "201Hg", "quadrupole_coupling_size_MHz": 368, "highest_NQR_line_MHz": 186}, "Np1": {"Vzz_1e21_V_per_m2": null}, "Np2": {"Vzz_1e21_V_per_m2": null}, "Cl1": {"Vzz_1e21_V_per_m2": 5.97, "asymmetry": 0.47, "isotope": "35Cl", "quadrupole_coupling_size_MHz": 11.8, "highest_NQR_line_MHz": 6.11}, "Cl2": {"Vzz_1e21_V_per_m2": 6.54, "asymmetry": 0.27, "isotope": "35Cl", "quadrupole_coupling_size_MHz": 12.9, "highest_NQR_line_MHz": 6.54}, "Cl3": {"Vzz_1e21_V_per_m2": 6.11, "asymmetry": 0.17, "isotope": "35Cl", "quadrupole_coupling_size_MHz": 12.1, "highest_NQR_line_MHz": 6.07}, "Cl4": {"Vzz_1e21_V_per_m2": 11.5, "asymmetry": 0.82, "isotope": "35Cl", "quadrupole_coupling_size_MHz": 22.7, "highest_NQR_line_MHz": 12.6}, "Cl5": {"Vzz_1e21_V_per_m2": -4.88, "asymmetry": 0.93, "isotope": "35Cl", "quadrupole_coupling_size_MHz": 9.65, "highest_NQR_line_MHz": 5.47}}}, "structure": {"cell": {"a": 6.281, "b": 8.07, "c": 9.212, "alpha": 67.65, "beta": 79.26, "gamma": 76.22}, "sites": [["Hg", "2i", 0.4329, 0.3849, 0.1316], ["Np", "1a", 0, 0, 0], ["Np", "1g", 0, 0.5, 0.5], ["Cl", "2i", 0.0488, 0.2627, 0.0733], ["Cl", "2i", 0.1886, 0.7563, 0.261], ["Cl", "2i", 0.2649, 0.5007, 0.6727], ["Cl", "2i", 0.2857, 0.2405, 0.4161], ["Cl", "2i", 0.3796, 0.9887, 0.8362]], "relaxed_in": "r²SCAN+rVV10", "starting_structure": "a calculated one from the Alexandria database"}, "ground_state": {"method": "r²SCAN+rVV10", "program": "dft", "energy_above_hull_meV_per_atom": 72, "magnetic_order": "ferromagnetic", "kind_of_order_is_decided_in_this_method": false}, "notes_on_the_results": {"notes": ["In 10²¹ V/m², Vzz comes out as +28.4 (asymmetry 0.47) at Np1 and −23.6 (asymmetry 0.60) at Np2. That isn't given as a value, since the f shell may be partly filled, and this calculation can't be relied on for which of its orbitals are filled.", "Where the asymmetry is near 1, Vzz's sign and axis say little.", "The remaining notes are on the crystal's structure and ground state.", "The crystal's relaxation moved far from the starting structure.", "The magnetic order is undecided, since the lowest states are too close to rank with confidence."]}, "run_times": {"this_property": ["r²SCAN+rVV10 single point with electric field gradients (14 atoms, 96 k-points, spin-polarised): 70 s on 16 vCPUs (Intel Xeon)."]}}